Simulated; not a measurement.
{"formula": "CaMgAuIn", "space_group": "Amm2", "property": "relaxed structure and formation energy", "method": {"name": "r²SCAN", "program": "our DFT code", "known_error": "On alloys and other crystals with few anions or none in our tests, it missed measured formation enthalpies by 0.05 eV per atom and volumes by 1.5% on average. Its competing phases and elements may have used any of our builds. Put on one zero, their energies agreed within 0.13 meV per atom in nine of ten, but about one magnetic run in fifty ended in another state."}, "notes": ["A learned potential took the relaxation's first steps, and DFT finished it. No distortion of lower symmetry was looked for, except any that an order of spins or orbitals brings, so the crystal may be unstable against one.", "The values with spin–orbit coupling rest on a further run, with no atom moved. All the others leave it out. In our tests on six compounds, our DFT code and VASP differed by 0.01 eV per atom on average in the coupling's effect on the formation energy.", "The hull is built from a list of measured and predicted phases of these elements, in the same method. Most of those were relaxed by a learned potential and then loosely by DFT, which in a few left the potential's cell as it was.", "In our tests the cohesive energies of 22 transition metals missed by 0.4 eV per atom on average, and a compound carries its elements' errors in proportion.", "The states at the Fermi level are averaged over about 0.1 eV.", "A label such as Ca1 counts that element's sites, in the structure's order.", "Our list of phases has no other structure of this formula, so none was compared."], "structure": {"cell": {"a": 8.04, "b": 4.449, "c": 10.526}, "sites": [["Ca", "2a", 0, 0, 0], ["Ca", "2b", 0.5, 0, 0.1267], ["Mg", "4c", 0.1958, 0, 0.717], ["Au", "2a", 0, 0, 0.2819], ["Au", "2b", 0.5, 0, 0.8359], ["In", "4c", 0.3021, 0, 0.425]], "relaxed_in": "r²SCAN", "before_relaxation": {"source": "a calculated one from the Open Quantum Materials Database", "space_group": "Amm2", "cell": {"a": 7.964, "b": 4.51, "c": 10.607}, "sites": [["Ca", "2a", 0, 0, 0], ["Ca", "2b", 0.5, 0, 0.1326], ["Mg", "4c", 0.1957, 0, 0.7171], ["Au", "2a", 0, 0, 0.2807], ["Au", "2b", 0.5, 0, 0.841], ["In", "4c", 0.3005, 0, 0.4323]]}}, "values": {"formation_energy_eV_per_atom": -0.622, "energy_above_hull_meV_per_atom": 18, "cohesive_energy_eV_per_atom": 3.03, "band_gap_eV": 0.0, "states_at_fermi_level_per_eV_per_atom": 0.4, "unenhanced_sommerfeld_coefficient_mJ_per_K2_per_mol_of_atoms": 0.95, "density_g_per_cm3": 6.64, "volume_Å3_per_atom": 23.53, "magnetic_order": "none", "formation_energy_with_spin_orbit_eV_per_atom": -0.639, "band_gap_with_spin_orbit_eV": 0.0, "states_at_fermi_level_with_spin_orbit_per_eV_per_atom": 0.39, "dimensions_of_bonding": 3, "is_polar": true, "nearest_neighbours_Å": {"Mg–Au": 2.75, "Au–In": 2.86, "Ca–Au": 2.97}, "neighbours": {"Ca1": "3 Au (1 at 2.97 and 2 at 3.20 Å), 6 Mg (2 at 3.37 and 4 at 3.56 Å) and 4 In at 3.39 Å", "Ca2": "3 Au (1 at 3.06 and 2 at 3.13 Å), 4 Mg at 3.44 Å and 6 In (4 at 3.46 and 2 at 3.52 Å)", "Mg": "3 Au (1 at 2.75 and 2 at 2.81 Å), 1 Mg at 3.15 Å, 3 In (1 at 3.19 and 2 at 3.24 Å) and 5 Ca (1 at 3.37, 2 at 3.44 and 2 at 3.56 Å)", "Au1": "4 Mg at 2.81 Å, 2 In at 2.86 Å and 3 Ca (1 at 2.97 and 2 at 3.20 Å)", "Au2": "2 Mg at 2.75 Å, 4 In at 2.89 Å and 3 Ca (1 at 3.06 and 2 at 3.13 Å)", "In": "3 Au (1 at 2.86 and 2 at 2.89 Å), 1 In at 3.18 Å, 3 Mg (1 at 3.19 and 2 at 3.24 Å) and 5 Ca (2 at 3.39, 2 at 3.46 and 1 at 3.52 Å) [distorted cuboctahedron]"}, "lowest_mixture_of_other_formulas": [{"formula": "Ca2Mg12Au7", "space_group": "P-6", "share_of_atoms": 0.35, "formation_energy_eV_per_atom": -0.562, "structure_is_from": "Alexandria"}, {"formula": "CaIn2", "space_group": "P6_3/mmc", "share_of_atoms": 0.25, "formation_energy_eV_per_atom": -0.594, "structure_is_from": "the Materials Project"}, {"formula": "CaAuIn", "space_group": "Pnma", "share_of_atoms": 0.25, "formation_energy_eV_per_atom": -0.765, "structure_is_from": "the Materials Project"}, {"formula": "CaMgAu", "space_group": "Pnma", "share_of_atoms": 0.15, "formation_energy_eV_per_atom": -0.685, "structure_is_from": "OQMD"}], "energy_above_that_mixture_meV_per_atom": 18}, "notes_on_the_results": {"notes": ["The formation energy is relative to fcc Ca, hcp Mg, fcc Au and tetragonal In.", "No moments survive from a start with parallel spins."]}, "run_times": {"relaxation_and_ground_state": ["The learned potential PET-MAD, first guess at the structure, which DFT may not use (8 atoms): 13 s on 4 vCPUs (AMD EPYC).", "Our DFT code, r²SCAN single point, 4 runs (8 atoms): from 21 s (240 k-points, light settings) to 49 s (480 k-points) on 4 vCPUs (Intel Xeon), summing to 2.4 min.", "Our DFT code, r²SCAN relaxation (8 atoms, 240 k-points, 6 steps): 9 s on 16 vCPUs (AMD EPYC).", "Our DFT code, r²SCAN single point with band energies (8 atoms, 240 k-points, bands at 222 k-points): 16 s on 16 vCPUs (AMD EPYC).", "Our DFT code, r²SCAN single point with density of states (8 atoms, 108 k-points, 864-point k-mesh for the density of states): 54 s on 4 vCPUs (Intel Xeon).", "Our DFT code, r²SCAN+SOC single point with density of states (8 atoms, 108 k-points, 864-point k-mesh for the density of states): 32 s on 16 vCPUs (AMD EPYC).", "Together these used 29 vCPU-minutes."]}}